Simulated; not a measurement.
{"formula": "RbAuTe", "space_group": "Pmma", "property": "Seebeck coefficient against doping and temperature", "of": {"carriers": "electrons"}, "method": {"name": "Boltzmann equation at a constant relaxation time, on HSE06's bands with spin–orbit coupling, as our own script fitted them to its levels and r²SCAN's", "program": "The DFT code and BoltzTraP2 26.3.1", "known_error": "In our only tests with gaps over 1 eV in r²SCAN, on three oxides and TiCoSb, whose gaps reach 2.2 eV, it fell short of all 14 measured coefficients, typically by a third."}, "notes": ["BoltzTraP2 interpolated the bands from 414 k-points that symmetry leaves distinct, and misses further points near the edges by about 1 meV.", "Each mass is that of one parabolic band with as many electrons and the same conductivity or Seebeck coefficient.", "The values without an axis are for grains of all orientations side by side.", "While one sign of carrier conducts, the coefficient depends on how the relaxation time changes with energy, and not on its length. The second set of values has scattering in proportion to the density of states, which in doped crystals missed measurements by more, nearly always falling short, and sometimes had the wrong sign.", "The highest power factor is sought among the dopings of 10¹⁷ to 10²¹ per cm³ that give the coefficient the carriers' own sign, and leave the Fermi level within 0.5 eV of the gap.", "Doping only moves the Fermi level in the static crystal's bands, which is crude at 10²¹ per cm³. Phonon drag and polarons are left out, and whether the crystal can be so doped or so heated isn't calculated.", "The remaining notes are on the crystal's structure and ground state.", "Without spin–orbit coupling, a narrow gap in r²SCAN+rVV10 of a compound of Sb, Te, Hg or Tl can be too wide as well as too narrow.", "With spin–orbit coupling a gap in r²SCAN+rVV10 is usually too narrow, so it needn't be nearer the real one than the gap without."], "caution": "Some of these results are doubtful; see the notes after them.", "structure": {"cell": {"a": 5.821, "b": 5.03, "c": 7.258}, "sites": [["Rb", "2e", 0.25, 0, 0.2913], ["Au", "2b", 0, 0.5, 0], ["Te", "2f", 0.25, 0.5, 0.6991]], "relaxed_in": "r²SCAN+rVV10", "starting_structure": "a measured one from the Crystallography Open Database"}, "values": {"net_doping_per_cm3": [1e+18, 1e+19, 1e+20, 1e+21], "seebeck_coefficient_microvolt_per_K": {"300 K": [-402, -210, -63, null], "600 K": [-487, -291, -116, null], "900 K": [-538, -341, -157, null]}, "seebeck_coefficient_with_scattering_by_density_of_states_microvolt_per_K": {"300 K": [-360, -173, -41, null], "600 K": [-444, -249, -81, null], "900 K": [-491, -295, -113, null]}, "seebeck_coefficient_by_axis_microvolt_per_K": {"a": {"300 K": [-400, -208, -62, null], "600 K": [-485, -289, -115, null], "900 K": [-536, -340, -157, null]}, "b": {"300 K": [-395, -204, -60, null], "600 K": [-479, -284, -109, null], "900 K": [-528, -331, -146, null]}, "c": {"300 K": [-417, -224, -70, null], "600 K": [-502, -305, -126, null], "900 K": [-551, -354, -166, null]}}, "conductivity_over_relaxation_time_1e18_per_ohm_m_s": {"300 K": [0.08, 0.81, 7.9, null], "600 K": [0.079, 0.79, 7.7, null], "900 K": [0.077, 0.77, 7.5, null]}, "conductivity_over_relaxation_time_by_axis_1e18_per_ohm_m_s": {"a": {"300 K": [0.17, 1.7, 16, null], "600 K": [0.17, 1.7, 16, null], "900 K": [0.16, 1.6, 16, null]}, "b": {"300 K": [0.034, 0.33, 3.0, null], "600 K": [0.031, 0.31, 2.9, null], "900 K": [0.029, 0.29, 2.7, null]}, "c": {"300 K": [0.034, 0.35, 4.1, null], "600 K": [0.038, 0.39, 4.1, null], "900 K": [0.04, 0.4, 4.1, null]}}, "undoped_seebeck_coefficient_microvolt_per_K": {"900 K": -220}, "undoped_seebeck_coefficient_with_scattering_by_density_of_states_microvolt_per_K": {"900 K": -675}, "undoped_seebeck_coefficient_by_axis_microvolt_per_K": {"a": {"900 K": -218}, "b": {"900 K": -79}, "c": {"900 K": -359}}, "undoped_conductivity_over_relaxation_time_1e18_per_ohm_m_s": {"900 K": 0.0013}, "undoped_conductivity_over_relaxation_time_by_axis_1e18_per_ohm_m_s": {"a": {"900 K": 0.0028}, "b": {"900 K": 0.00056}, "c": {"900 K": 0.00061}}, "undoped_carriers_of_each_sign_per_cm3": {"900 K": 1.1e+16}, "fermi_level_above_the_conduction_band_bottom_eV": {"300 K": [-0.06, 0.01, 0.16, null], "600 K": [-0.17, -0.04, 0.14, null], "900 K": [-0.3, -0.11, 0.12, null]}, "conductivity_mass_in_electron_masses": {"300 K": [0.35, 0.35, 0.36, null], "600 K": [0.35, 0.36, 0.37, null], "900 K": [0.36, 0.37, 0.38, null]}, "seebeck_mass_in_electron_masses": {"300 K": [0.49, 0.48, 0.46, null], "600 K": [0.47, 0.47, 0.47, null], "900 K": [0.47, 0.47, 0.47, null]}, "highest_power_factor_over_relaxation_time_1e10_W_per_m_K2_s": {"300 K": 4.0, "600 K": 11, "900 K": 19}, "doping_at_that_power_factor_per_cm3": {"300 K": 3e+19, "600 K": 7e+19, "900 K": 1e+20}, "seebeck_coefficient_at_that_power_factor_microvolt_per_K": {"300 K": -141, "600 K": -139, "900 K": -141}, "gap_of_these_bands_eV": 1.4}, "ground_state": {"method": "r²SCAN+rVV10", "program": "dft", "energy_above_hull_meV_per_atom": 0, "magnetic_order": "none"}, "notes_on_the_results": {"notes": ["The bands are r²SCAN's, corrected by a fit to HSE06's own levels at 44 k-points. Near the edges the fit misses a point that is left out of it by about 2 meV, on average.", "The bands have a gap of 1.40 eV, against a gap of 1.08 eV in r²SCAN with spin–orbit coupling.", "Within 0.3 eV of their bottom, the conduction bands have minima at Γ (one valley).", "The undoped values hang on the gap, and the coefficient above all on the assumption that electrons and holes have the same relaxation time. At 900 K they hold only for a perfect crystal, since a real one's defects can outnumber so few carriers. At 300 and 600 K the gap is too wide for the sums to give them.", "A null Seebeck coefficient at one doping is where the Fermi level would lie over 0.5 eV beyond the gap, which wasn't calculated."]}, "run_times": {"this_property": ["r²SCAN single point, 2 runs (6 atoms): 5 s (48 k-points) and 5 s (180 k-points) on 4 vCPUs.", "r²SCAN single point with band energies, 2 runs (6 atoms, 48 k-points): 5 s (bands at 8 k-points) and 8 s (bands at 72 k-points) on 4 vCPUs (AMD EPYC).", "r²SCAN+SOC single point with band energies, 7 runs (6 atoms, 48 k-points): from 8 s (bands at 21 k-points) to 21 s (bands at 105 k-points) on 16 vCPUs (AMD EPYC), summing to 1.9 min.", "r²SCAN+SOC single point with band energies, 2 runs (6 atoms, 48 k-points): 16 s (bands at 10 k-points) and 24 s (bands at 4 k-points) on 4 vCPUs (Intel Xeon).", "Gaussian-process model of a hybrid's correction to the bands, 3 runs: 2 s each on 4 vCPUs (AMD EPYC), summing to 6 s.", "HSE06+SOC single point with band energies, 2 runs (6 atoms, 24 k-points, light settings): 49 s (bands at 15 k-points) and 89 s (bands at 19 k-points) on 16 vCPUs.", "BoltzTraP2, band interpolation and Boltzmann transport (6 atoms, 6 bands, 414 irreducible k-points): 12 s on 4 vCPUs (AMD EPYC).", "BoltzTraP2, band interpolation and search for valleys (6 atoms, 6 bands, 414 irreducible k-points): 9 s on 4 vCPUs (AMD EPYC).", "Together these used 73 vCPU-minutes."]}}